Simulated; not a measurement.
{"formula": "MnP4O12", "space_group": "P2_1", "property": "relaxed structure and formation energy", "method": {"name": "r²SCAN+U (U = 1.7 eV on Mn)", "program": "dft", "known_error": "On oxides and halides with a U in our tests, it missed measured formation enthalpies by 0.03 eV per atom and volumes by 1% on average. Its competing phases and elements may have used any of our builds. Put on one zero, their energies agreed within 0.13 meV per atom in nine of ten, but about one magnetic run in fifty ended in another state."}, "notes": ["The hull is built from a list of measured and predicted phases of these elements, in the same method. Most of those were relaxed by a learned potential and then loosely by DFT, which in a few left the potential's cell as it was.", "The energies of the metals with a U, and of O₂, F₂ and Cl₂, each have a shift that is fitted to measured formation enthalpies.", "A label such as P1 counts that element's sites, in the structure's order.", "The formation energy is relative to Mn's fitted energy, black P (measured enthalpies usually start from red P or else from white P, which lies higher) and O₂'s fitted energy.", "In our tests on oxides, the gap in r²SCAN with a U missed measured ones by 0.5 eV on average, and was about as often too wide as too narrow.", "r²SCAN+U can choose the wrong magnetic order, or give one to a crystal that really has none."], "caution": "Some of these results are doubtful; see the notes after them.", "values": {"formation_energy_eV_per_atom": -2.212, "energy_above_hull_meV_per_atom": 41, "band_gap_eV": 1.5, "gap_is_direct": true, "least_direct_gap_eV": 1.5, "density_g_per_cm3": 2.61, "volume_Å3_per_atom": 13.9, "magnetic_order": "ferromagnetic", "kind_of_order_is_decided_in_this_method": false, "net_moment_μB_per_formula_unit": 3.0, "dimensions_of_bonding": 3, "is_polar": true, "nearest_neighbours_Å": {"P–O": 1.45, "Mn–O": 1.85}, "neighbours": {"Mn": "6 O at 1.85 to 1.92 Å [MnO₆ octahedron]", "P1, P2, P3 and P4": "4 O at 1.45 to 1.65 Å", "O1, O2, O4, O5, O6 and O8": "1 P at 1.50 to 1.54 Å and 1 Mn at 1.85 to 1.92 Å (P–O–Mn 129 to 139°)", "O3 and O7": "1 P at 1.45 Å", "O9, O10, O11 and O12": "2 P at 1.56 to 1.65 Å (124 to 147° apart)"}, "lowest_mixture_of_other_formulas": [{"formula": "MnP3O9", "space_group": "Pccn", "share_of_atoms": 0.765, "formation_energy_eV_per_atom": -2.347, "structure_is_from": "the Materials Project"}, {"formula": "P2O5", "space_group": "Pnma", "share_of_atoms": 0.206, "formation_energy_eV_per_atom": -2.224, "structure_is_from": "the Materials Project"}, {"formula": "O2", "share_of_atoms": 0.029}], "energy_above_that_mixture_meV_per_atom": 41}, "structure": {"cell": {"a": 5.017, "b": 13.244, "c": 7.259, "beta": 101.6}, "sites": [["Mn", "2a", 0.0088, -0.0019, 0.0135], ["P", "2a", 0.2759, 0.5925, 0.3628], ["P", "2a", 0.3849, 0.9432, 0.4099], ["P", "2a", 0.4688, 0.3616, 0.9305], ["P", "2a", 0.4814, 0.1342, 0.9486], ["O", "2a", 0.1231, 0.5067, 0.2435], ["O", "2a", 0.1332, 0.9813, 0.2726], ["O", "2a", 0.1363, 0.6861, 0.3867], ["O", "2a", 0.1969, 0.3763, 0.9837], ["O", "2a", 0.2136, 0.1194, 0.0086], ["O", "2a", 0.2831, 0.5767, 0.9349], ["O", "2a", 0.3523, 0.8929, 0.5809], ["O", "2a", 0.3036, 0.9254, 0.9621], ["O", "2a", 0.4423, 0.7493, 0.0212], ["O", "2a", 0.4194, 0.5412, 0.5539], ["O", "2a", 0.4468, 0.3739, 0.7138], ["O", "2a", 0.4585, 0.1132, 0.7351]], "relaxed_in": "r²SCAN+U (U = 1.7 eV on Mn)", "before_relaxation": {"source": "a calculated one from the Materials Project", "space_group": "P2_1", "cell": {"a": 5.087, "b": 13.548, "c": 7.182, "beta": 99.08}, "sites": [["Mn", "2a", 0.0084, 0, 0.0086], ["P", "2a", 0.2738, 0.5883, 0.3859], ["P", "2a", 0.3543, 0.9346, 0.4075], ["P", "2a", 0.4811, 0.3612, 0.9432], ["P", "2a", 0.4967, 0.1384, 0.953], ["O", "2a", 0.1116, 0.5121, 0.2558], ["O", "2a", 0.1121, 0.9753, 0.273], ["O", "2a", 0.1375, 0.6707, 0.4615], ["O", "2a", 0.2073, 0.3766, 0.9972], ["O", "2a", 0.2235, 0.1221, 0.0091], ["O", "2a", 0.2812, 0.5786, 0.9322], ["O", "2a", 0.303, 0.8797, 0.5731], ["O", "2a", 0.3054, 0.9278, 0.9516], ["O", "2a", 0.4275, 0.7512, 0.0019], ["O", "2a", 0.4492, 0.5278, 0.5514], ["O", "2a", 0.4744, 0.3675, 0.7231], ["O", "2a", 0.4893, 0.1256, 0.7349]]}}, "notes_on_the_results": {"notes": ["DFT reaches this structure both by itself and after a learned potential has taken the relaxation's first steps. No distortion of lower symmetry was looked for, except any that an order of spins or orbitals brings, so the crystal may be unstable against one.", "The crystal's relaxation moved far from the starting structure.", "Through its 6 O, Mn shares corners with 6 P. Through their 4 O, P1 and P2 each share corners with 1 Mn and 2 P (P–O–P 124 to 132°). Through their 4 O, P3 and P4 each share corners with 2 Mn and 2 P (P–O–P 124 to 147°).", "Another structure of this formula, one from the Materials Project in space group Pbcn, lies 9 meV per atom below the crystal. That structure has a formation energy of −2.221 eV per atom and 13.3 Å³ per atom, and is listed with 68 atoms in its primitive cell. On its own mesh of k-points, that structure's gap is 2.0 eV in r²SCAN+U (a full calculation may find another magnetic order, and a gap that differs by about 1 eV).", "The magnetic order is undecided, since the lowest states are too close to rank with confidence.", "Occupations of the d shells' natural orbitals, out of 1 for each spin, with U = 1.7 eV on Mn: Mn, majority 0.99 × 3, 0.47, 0.43 and minority 0.31, 0.29, 0.15, 0.13, 0.11.", "The band gap is direct, at the zone-boundary point k = (0.5, 0, 0). Both edges of the gap belong to the majority spin. The valence bands are as high at the zone-boundary point k = (0.5, 0, −0.5), to within 0.01 eV. Here k is in the reciprocal axes of the conventional cell."]}, "run_times": {"relaxation_and_ground_state": ["The learned potential PET-OMat, first guess at the structure, which DFT may not use (34 atoms): 19 s on 4 vCPUs (AMD EPYC).", "r²SCAN+U single point, 23 runs (spin-polarised): from 10 s (34 atoms, 36 k-points, light settings) to 64 s (68 atoms, 40 k-points) on 16 vCPUs, summing to 8.2 min.", "r²SCAN+U single point (34 atoms, 20 k-points, light settings): 43 s on 4 vCPUs (Intel Xeon).", "r²SCAN+U relaxation, 2 runs (34 atoms, spin-polarised): 35 s (20 k-points, 9 steps) and 40 s (24 k-points, 8 steps) on 16 vCPUs.", "r²SCAN+U single point with band energies, 2 runs (34 atoms, 80 k-points, spin-polarised): 70 s (bands at 25 k-points) and 90 s (bands at 65 k-points) on 16 vCPUs (Intel Xeon).", "Together these used 3.3 vCPU-hours."]}}